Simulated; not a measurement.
{"formula": "Ca2MnRh3Ge4", "space_group": "P-4m2", "property": "magnetic moments under pressure", "method": {"name": "r²SCAN, from cells of slightly less and more volume with the shape and atoms relaxed, at 0 K", "program": "dft", "known_error": "In our tests of r²SCAN on three strongly magnetic metals, the net moment's fall with pressure was within 12% of the measured one in two of them, but three times too small in YFe₂, and in 29 crystals whose d ln m/d ln V was 1 or more, another meta-GGA found no magnetic order in half, and typically differed by a factor of two in the rest."}, "notes": ["The remaining notes are on the crystal's structure and ground state.", "r²SCAN can give a metal moments that are too large, or that the real one lacks, and can choose the wrong order."], "caution": "The crystal's structure or ground state is in some doubt; see the notes after the results.", "values": {"log_moment_slope_with_log_volume": 0.64, "hydrostatic_bulk_modulus_GPa": 108}, "structure": {"cell": {"a": 4.152, "c": 10.479}, "sites": [["Ca", "2g", 0, 0.5, 0.2524], ["Mn", "1a", 0, 0, 0], ["Rh", "1b", 0.5, 0.5, 0], ["Rh", "2g", 0, 0.5, 0.6261], ["Ge", "1c", 0.5, 0.5, 0.5], ["Ge", "1d", 0, 0, 0.5], ["Ge", "2g", 0, 0.5, 0.8632]], "relaxed_in": "r²SCAN", "starting_structure": "a calculated one from the Alexandria database"}, "ground_state": {"method": "r²SCAN", "program": "dft", "energy_above_hull_meV_per_atom": 117, "magnetic_order": "antiferromagnetic"}, "notes_on_the_results": {"notes": ["With 2% less and more volume (steps of 0.02 in ln V), and the shape and atoms relaxed, in the same magnetic order, the pressure changes by +2.25 and −2.05 GPa, which is a bulk modulus of 108 GPa. Each 1% of volume changes a by 0.42% and c by 0.16%.", "The integral of the spin density's size, which is 0.47 μB per atom, changes by −1.32% when squeezed and by +1.25% when stretched, so d ln m/d ln V is 0.64.", "The remaining notes are on the crystal's structure and ground state.", "In its magnetic order, a distortion shifts atoms by up to 0.02 Å, which is averaged out in the structure that is given."]}, "run_times": {"this_property": ["r²SCAN relaxation in a fixed cell, 6 runs (20 atoms, 240 k-points, spin-polarised): from 1.7 min (1 step) to 7.5 min (4 steps) on 16 vCPUs (Intel Xeon), summing to 25 min."]}}